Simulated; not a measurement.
{"property": "how strain changes a hop's barrier", "host": "wurtzite BeO", "formula": "BeO", "defect": "S on a site of O paired with a vacancy of O", "symbol": "S_O–v_O", "method": "Plane-wave PAW DFT, in a supercell of 224 sites with one k-point away from Γ, Gaussian smearing of 0.01 eV and no symmetry, at 0 K and without vibrations, dispersion or spin–orbit coupling. The starts are the lowest form and the highest saddle of the lowest path for long-range travel that a search with elastic bands had found in r²SCAN, without strain and with an older build. That path keeps the vacancy within 3.8 Å of the guest. r²SCAN relaxed the atoms to 0.005 eV/Å without strain, and to 0.01 at each strain of the series. The saddle, to twice those forces, came from a minimum-mode search that tested its curvature and order once but not its ends, and was mostly followed by relaxations across that mode and our own Newton steps along it. HSE06 and PBEsol each moved the atoms again, without strain. Each method has its own lattice and elastic constants, and its cutoff's middle is 570 eV in r²SCAN, 510 eV in HSE06 and 510 eV in PBEsol. Each relaxed cell was searched for lower electronic states. A strained one starts from the unstrained structure and magnetic order, so another form may come lower under strain. Dipoles come from the stress less the perfect supercell's, averaged over the defect's own symmetry. Charged formation energies have Kumagai and Oba's correction, with r²SCAN's static permittivity and its slope in the strain. Their dipoles take the band edge's own slope, in place of the program's estimated offset. A barrier is a plain difference of energies.", "known_error": "This kind missed its check against measurements. The main methods missed five measured migration volumes, all small, by 93% of their mean size on average. Only one was in a host with a gap, germanium, where r²SCAN has the right sign but over twice the size. No saddle's anisotropy was checked. A migration volume can depend on the supercell's size, mostly in oxides and Ge. In r²SCAN a larger supercell changed 13 of 77 migration volumes by over 10% and 0.5 Å³, with a median of 19% among those. Ten of them were among the 32 in oxides, and two among the five in Ge.", "definitions": "Strain and stress are positive in tension. The conventional cell's a lies along x and its b in the plane of x and y, and tensors are listed as xx, yy, zz, yz, xz and xy. The elastic dipole is minus the formation energy's slope in the strain, with the atoms' chemical potentials fixed. The relaxation volume is that energy's slope in the pressure, where 1 Å³ is 6.24 meV/GPa. It's the crystal's change of volume at a fixed number of sites. An atom's listed neighbours are only its nearest, and may leave out bonds that are over about a tenth longer. So these volumes and the series leave out the new site that a vacancy's atom may take elsewhere, which its formation volume and enthalpy would include. A charged defect's values depend on where its electrons go, and have the Fermi level tied to the valence band's top unless they name the conduction band. Where a strain splits either edge, dipoles and slopes take its mean. The barrier is the saddle's energy over the lowest form's, which needn't lie beside it, and leaves out the defect's formation. The migration dipole is the saddle's less the mean over the lowest form's orientations, and a positive migration volume means that pressure raises the barrier. Under biaxial strain the crystal is a film on the named plane with a free face, and under uniaxial stress a bar along the named direction with free sides, both by linear elasticity. Slopes are for the printed orientation under each equivalent plane or direction. The series takes at each sign the one that lowers the energy most, as if the defect could turn, and does so for the form and the saddle separately, so it gives the easiest copy of this hop, which needn't be enough for long-range travel. The barrier's slopes hold only while a strain splits the lowest form's orientations by less than kT.", "notes": ["Another saddle on the path lay within 0.15 eV of this one, and could become the highest under strain.", "Another form lay within 0.15 eV of the lowest, and could fall below it under strain.", "This charge needn't be the stable one at a given Fermi level.", "Without strain, one such path runs only within one plane, or any equivalent one, and the search found none as low that spreads further."], "host_crystal": {"space_group": "P6_3mc", "a_b_c_Å": {"r²SCAN": [2.691, 2.691, 4.371], "HSE06": [2.684, 2.684, 4.357], "PBEsol": [2.692, 2.692, 4.371]}, "volume_per_atom_Å3": {"r²SCAN": 6.85, "HSE06": 6.8, "PBEsol": 6.86}, "bulk_modulus_GPa": {"r²SCAN": 225, "HSE06": 228, "PBEsol": 217}, "elastic_constants_in_r²SCAN_GPa": {"C11": 462, "C12": 125, "C13": 87, "C33": 501, "C44": 149, "C66": 168}, "band_gap_eV": {"r²SCAN": 8.56, "HSE06": 9.65, "PBEsol": 7.52}, "gap_under_pressure_meV_per_GPa": {"r²SCAN": 49.3, "HSE06": 50.0, "PBEsol": 48.1}}, "lowest_form": {"charge": 2, "net_spin_μB": 0, "structure_in_r²SCAN": {"point_group_within_0.1_Å": "m", "in_words": "One S has 4 Be at 1.89 to 1.99 Å, and lies 0.21 Å from a site of O, which in the perfect crystal has 4 neighbours at a mean 1.65 Å. A site of O, which in the perfect crystal has 4 neighbours at a mean 1.65 Å, is empty, with 3 Be at 1.98 to 2.06 Å and 1 Be at 2.26 Å from its middle. The host's other largest moves are Be by 0.61 Å, Be by 0.53 Å, Be by 0.42 Å and Be by 0.42 Å.", "nearest_atoms_Å": ["S -0.62 0.36 1.01", "Be -1.08 0.63 -0.81", "Be 0.90 -0.52 1.80", "Be -2.25 -0.48 1.77", "Be -0.71 2.19 1.77", "Be 2.30 0.60 -0.32", "Be 0.63 -2.30 -0.32", "Be 0.61 -0.35 -3.27"]}, "Bader_charges_and_volumes_in_r²SCAN": "S -1.66 e and 21.6 Å³; the perfect host's Be +1.76 e and 1.4 Å³; the perfect host's O -1.76 e and 12.3 Å³", "elastic_dipole_eV": {"r²SCAN": [23.4, 22.6, 27.9, -2.8, 4.8, -0.7], "HSE06": [23.6, 22.8, 27.6, -2.7, 4.6, -0.7], "PBEsol": [21.9, 21.2, 27.4, -2.5, 4.4, -0.6]}, "relaxation_volume_Å3": {"r²SCAN": 17.6, "HSE06": 17.4, "PBEsol": 17.3}, "relaxation_volume_with_the_Fermi_level_at_the_conduction_band_Å3": {"r²SCAN": 33.4, "HSE06": 33.4, "PBEsol": 32.7}}, "saddle": {"charge": 2, "net_spin_μB": 0, "structure_in_r²SCAN": {"point_group_within_0.1_Å": "1", "in_words": "One S has 4 Be at 1.92 to 1.95 Å, and lies on a site of O, which in the perfect crystal has 4 neighbours at a mean 1.65 Å. One O lies between the sites, with 1 Be at 1.50 Å and 1 Be at 1.80 Å. A site of O, which in the perfect crystal has 4 neighbours at a mean 1.65 Å, is empty, with 3 Be at 1.79 to 1.87 Å and 1 Be at 2.06 Å from its middle. A site of O, which in the perfect crystal has 4 neighbours at a mean 1.65 Å, is empty, with 3 Be at 1.66 to 1.91 Å and 1 Be at 2.07 Å from its middle. The host's other largest moves are Be by 0.45 Å, Be by 0.43 Å, Be by 0.42 Å and O by 0.31 Å.", "nearest_atoms_Å": ["S -0.40 1.39 1.61", "O -0.01 -0.36 -0.67", "Be 1.05 -0.99 0.19", "Be -0.66 1.27 -0.31", "Be -0.42 -1.54 -2.31", "Be -1.97 -0.71 0.09", "Be 0.82 0.56 -2.37", "Be 1.12 0.51 2.36", "Be -2.00 0.55 2.33", "Be -0.46 3.21 2.32", "Be -0.46 -3.63 0.20", "Be 2.58 1.61 0.23", "O -2.09 0.72 -0.58"]}, "Bader_charges_and_volumes_in_r²SCAN": "S -1.66 e and 19.8 Å³; O -1.72 e and 15.5 Å³", "elastic_dipole_eV": {"r²SCAN": [26.7, 17.5, 34.5, -1.6, 4.6, -6.1], "HSE06": [26.7, 17.6, 34.1, -1.6, 4.6, -6.0], "PBEsol": [24.7, 16.1, 33.3, -1.5, 4.3, -6.0]}, "relaxation_volume_Å3": {"r²SCAN": 18.7, "HSE06": 18.4, "PBEsol": 18.2}, "relaxation_volume_with_the_Fermi_level_at_the_conduction_band_Å3": {"r²SCAN": 34.5, "HSE06": 34.4, "PBEsol": 33.6}}, "hop": {"largest_moves_between_its_ends": "O by (1.4, 2.3, -0.1) Å", "barrier_eV": {"r²SCAN": 2.56, "HSE06": 2.56, "PBEsol": 2.39}, "migration_dipole_eV": {"r²SCAN": [3.6, -5.5, 6.5, -1.6, 4.6, -6.1], "HSE06": [3.4, -5.7, 6.5, -1.6, 4.6, -6.0], "PBEsol": [3.1, -5.4, 5.9, -1.5, 4.3, -6.0]}, "migration_volume_Å3": {"r²SCAN": 1.1, "HSE06": 1.0, "PBEsol": 0.9}, "slopes_of_the_barrier": {"meV_per_%_of_biaxial_strain": {"(0 0 1)": {"r²SCAN": 41, "HSE06": 46, "PBEsol": 45}}, "meV_per_%_of_strain_under_uniaxial_stress": {"[1 0 0]": {"r²SCAN": -41, "HSE06": -40, "PBEsol": -37}, "[1 1 0]": {"r²SCAN": 110, "HSE06": 111, "PBEsol": 109}, "[0 1 0]": {"r²SCAN": -22, "HSE06": -20, "PBEsol": -22}}}, "classical_rates_with_an_assumed_prefactor_of_1e13_per_s": {"at_400_°C": {"log10_of_hops_per_s": {"r²SCAN": -6.2, "HSE06": -6.2, "PBEsol": -4.9}, "factor_at_1_GPa_of_pressure": {"r²SCAN": 0.89, "HSE06": 0.9, "PBEsol": 0.91}, "range_of_the_methods_in_decades": 1.3}}}, "agreement_of_the_methods": "Each of the defect's volumes and slopes has 3 methods. Of the 9 that aren't close to zero, they agree on every sign, and their range is a median 3% of the largest size.", "series_in_r²SCAN": {"hydrostatic_pressure": {"volume_change_%": [-1.5, 0.0, 1.5], "pressure_GPa": [3.47, 0.0, -3.27], "lowest_form": {"mean_distance_from_S_to_its_4_nearest_Be_Å": [1.942, 1.948, 1.955], "mean_distance_from_an_empty_site_of_O_to_its_neighbours_Å": [2.071, 2.09, 2.109]}, "saddle": {"mean_distance_from_S_to_its_4_nearest_Be_Å": [1.929, 1.937, 1.944], "mean_distance_from_an_empty_site_of_O_to_its_neighbours_less_any_that_has_left_its_site_Å": [1.858, 1.873, 1.888]}, "barrier_eV": [2.584, 2.561, 2.537]}, "biaxial_strain_on_(0 0 1)": {"strain_%": [-2.0, -1.0, 0.0, 1.0, 2.0], "stress_GPa": [-12.19, -5.82, 0.0, 5.32, 10.16], "volume_change_per_unit_strain": 1.65, "lowest_form": {"mean_distance_from_S_to_its_4_nearest_Be_Å": [1.927, 1.937, 1.948, 1.959, 1.971], "mean_distance_from_an_empty_site_of_O_to_its_neighbours_Å": [2.04, 2.065, 2.09, 2.114, 2.138]}, "saddle": {"mean_distance_from_S_to_its_4_nearest_Be_Å": [1.918, 1.927, 1.937, 1.947, 1.958], "mean_distance_from_an_empty_site_of_O_to_its_neighbours_less_any_that_has_left_its_site_Å": [1.841, 1.857, 1.873, 1.889, 1.905]}, "barrier_eV": [2.471, 2.518, 2.561, 2.6, 2.634]}, "uniaxial_stress_along_[1 0 0]_unless_another_is_named": {"strain_%": [-1.0, 0.0, 1.0], "stress_GPa": [-4.33, 0.0, 4.08], "volume_change_per_unit_strain": 0.62, "lowest_form": {"direction": ["[1 1 0]", null, "[1 0 0]"], "mean_distance_from_S_to_its_4_nearest_Be_Å": [1.944, 1.948, 1.952], "mean_distance_from_an_empty_site_of_O_to_its_neighbours_Å": [2.08, 2.09, 2.1]}, "saddle": {"direction": ["[1 1 0]", null, "[1 0 0]"], "mean_distance_from_S_to_its_4_nearest_Be_Å": [1.934, 1.937, 1.941], "mean_distance_from_an_empty_site_of_O_to_its_neighbours_less_any_that_has_left_its_site_Å": [1.866, 1.873, 1.88]}, "barrier_eV": [2.46, 2.561, 2.521]}}, "run_times": ["r²SCAN relaxation and search for lower states of the perfect supercell, in the DFT code (224 atoms): 176 s on 8 vCPUs (AMD EPYC).", "r²SCAN relaxation and search for lower states, in the DFT code (223 atoms): 130 s on 8 vCPUs (AMD EPYC 9755).", "r²SCAN relaxations and searches for lower states under strain of the perfect supercell, in the DFT code, 4 runs (224 atoms): 253 to 613 s each on 8 vCPUs (AMD EPYC).", "r²SCAN relaxations and searches for lower states under strain, in the DFT code (223 atoms): 766 s on 8 vCPUs (AMD EPYC 9755).", "r²SCAN saddle search and search for lower states, in the DFT code (223 atoms): 685 s on 8 vCPUs (AMD EPYC 9755).", "r²SCAN saddle searches and searches for lower states under strain, in the DFT code (223 atoms): 1,034 s on 8 vCPUs (AMD EPYC 9755).", "HSE06 relaxation and search for lower states of the perfect supercell, in the DFT code (224 atoms): 24 s on one H200.", "HSE06 relaxation and search for lower states, in the DFT code (223 atoms): 36 s on one H100.", "HSE06 saddle search and search for lower states, in the DFT code (223 atoms): 24 s on one H100.", "PBEsol relaxation and search for lower states of the perfect supercell, in the DFT code (224 atoms): 72 s on 8 vCPUs (AMD EPYC).", "PBEsol relaxation and search for lower states, in the DFT code (223 atoms): 109 s on 8 vCPUs (AMD EPYC 9755).", "PBEsol saddle search and search for lower states, in the DFT code (223 atoms): 94 s on 8 vCPUs (AMD EPYC 9755)."]}